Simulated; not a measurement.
{"material": "amorphous Sb₇Ge₅Se₈₈", "family": "selector and phase-change alloys", "design": {"base": "Se", "second": "Sb", "second_percent": 7, "third": "Ge", "third_percent": 5, "fourth": null, "fourth_percent": 0}, "nominal_atomic_percent": {"Ge": 5.0, "Sb": 7.0, "Se": 88.0}, "method": "One cell of this glass, which learned potentials quenched from the melt and DFT then relaxed. One cell's values scatter about the glass's. The melts were cooled under a load, which was chosen to bring six trial glasses near their measured densities. So fast a quench leaves more disorder than a real glass has, and the composition may really crystallise or unmix. VASP then calculated the cells in r²SCAN+rVV10 at one k-point, without spin. A cell counts as relaxed if no force is over 0.15 eV/Å. A learned potential proposes how the ions follow a strain or a field, and directions in which it slides are pinned. That can leave one cell's modulus a fifth too high. The moduli are Voigt's averages, an upper bound. Neighbours are counted within 0.4 Å of the sum of their covalent radii but not across four-membered rings, and their means are over the atoms. The mean bond length averages each kind of bond's median. The formation energy is from the elements' crystals and molecules, whose runs had their own cutoff and k-meshes, with no correction. The electrons' responses are plain r²SCAN's. The spectrum is of independent electrons on a finer mesh, with the empty bands raised by HSE06's shift. Tauc's line is fitted where α is 100,000 to 400,000 per cm. The index is at 1550 nm, from that spectrum alone. The index leaves out the defects' absorption, below the Tauc gap or under 0.25 eV in r²SCAN. A nearly gapless cell's index can be a fifth from the others'.", "check_against_measurements": {"summary": "Against measurements on chalcogenide films and glasses, this method's mean error, and its root-mean-square error in a change, were: density 3% low and 4% (32 cases, and 1 with no value); Young's modulus 14% low and 20% (32 cases); index 7% high and 11% (18 cases); dielectric constant κ 4% high and 24% (8 cases, and 2 with no value); Tauc gap 22% low and 29% (27 cases). Over amorphous materials of all sorts, they were 1% high and 2% for 50 bond lengths, and 1% high and 13% for 53 coordination numbers. Between like materials the Tauc gap did no better than predicting no change. There were too few cases to judge dielectric constant κ. No formation energy or thermal conductivity was compared.", "properties": {"density": {"bar": "met", "least_change_taken_as_resolved": "10%"}, "Young's modulus": {"bar": "missed, with an error in a change of 20%, against a bar of 13% and 44% for predicting no change", "least_change_taken_as_resolved": "22%"}, "refractive index": {"bar": "missed, with an error in a change of 11%, against a bar of 3.5% and 22% for predicting no change", "least_change_taken_as_resolved": "13%"}, "mean bond length": {"bar": "missed, with an error in a change of 2.7% among films, against a bar of 2% and 22% for predicting no change", "least_change_taken_as_resolved": "4%"}, "mean coordination number": {"bar": "missed, with an error in a change of 13% (15% among films), against a bar of 10% and 69% for predicting no change", "least_change_taken_as_resolved": "17%"}}, "failed": {"Tauc gap, between like materials": "an error in a change of 29%, against a bar of 9% and 24% for predicting no change"}}, "atoms_in_the_cell": {"Ge": 5, "Sb": 6, "Se": 87}, "density_g_per_cm3": 4.422, "youngs_modulus_gpa": 16.23, "mean_coordination": 2.184, "mean_bond_length_angstrom": 2.419, "formation_energy_ev_per_atom": 0.012, "static_dielectric_constant": 10.714, "refractive_index": 2.834, "tauc_gap_ev": 1.301, "bulk_modulus_gpa": 12.225, "shear_modulus_gpa": 6.346, "electronic_dielectric_constant": 8.039, "hse06_gap_between_levels_at_gamma_ev": 0.811, "failures": [], "structure_from_the_learned_potential": {"cubic_cell_side_angstrom": 14.431, "positions_angstrom": {"Ge": [[2.635, 2.529, 10.687], [7.104, 3.513, 1.119], [14.213, 3.993, 8.937], [6.971, 1.746, 3.536], [9.764, 11.099, 9.242]], "Sb": [[3.225, 12.766, 7.524], [10.256, 6.548, 1.174], [1.911, 7.768, 6.139], [10.533, 2.336, 0.384], [13.456, 1.979, 12.058], [11.674, 8.102, 4.479]], "Se": [[12.679, 12.087, 13.31], [0.056, 11.557, 9.988], [5.304, 5.06, 1.155], [4.844, 12.505, 5.527], [7.032, 14.17, 12.135], [10.546, 9.057, 8.242], [13.856, 10.518, 6.444], [10.606, 0.525, 12.775], [4.468, 5.383, 11.89], [11.823, 7.898, 9.809], [5.046, 8.238, 13.579], [1.636, 14.233, 5.946], [8.669, 11.834, 7.263], [3.926, 7.414, 4.547], [3.128, 0.288, 11.537], [0.406, 6.002, 10.137], [8.631, 4.138, 10.161], [10.321, 11.128, 1.666], [4.208, 5.087, 4.894], [11.916, 8.407, 1.929], [1.849, 7.666, 0.888], [9.245, 9.207, 4.813], [13.961, 7.655, 8.696], [8.555, 12.713, 1.519], [8.233, 10.746, 11.016], [10.728, 12.761, 6.537], [4.053, 14.145, 3.926], [13.782, 1.388, 1.402], [6.91, 2.699, 7.099], [6.752, 0.468, 7.865], [5.722, 10.35, 3.101], [12.624, 10.722, 4.493], [0.027, 0.123, 3.307], [0.246, 7.313, 4.12], [2.78, 14.013, 0.868], [5.572, 10.902, 7.863], [6.583, 7.248, 9.873], [0.962, 8.966, 2.597], [1.121, 3.701, 12.086], [11.136, 6.642, 13.098], [3.107, 11.666, 0.997], [4.833, 3.479, 10.574], [8.977, 3.291, 8.01], [1.66, 2.579, 8.492], [14.08, 14.095, 7.263], [12.399, 14.331, 4.387], [1.376, 2.597, 1.244], [1.7, 10.344, 5.787], [7.158, 7.453, 13.099], [13.317, 4.833, 6.871], [2.074, 4.136, 4.732], [8.643, 9.018, 14.235], [10.93, 14.338, 8.259], [10.875, 5.402, 4.212], [8.706, 3.953, 13.863], [14.41, 8.687, 12.44], [7.888, 3.921, 3.339], [5.123, 10.169, 12.065], [8.808, 1.033, 11.354], [11.845, 4.72, 2.186], [4.312, 8.943, 8.165], [12.424, 3.741, 13.693], [7.605, 7.656, 4.318], [3.029, 11.053, 12.229], [6.585, 1.202, 1.237], [1.272, 4.527, 2.53], [11.653, 2.134, 4.825], [14.345, 7.049, 14.114], [5.714, 7.181, 7.636], [8.681, 0.442, 4.533], [2.054, 10.406, 10.051], [12.359, 2.882, 9.895], [0.177, 10.724, 13.554], [5.481, 11.593, 1.17], [10.447, 8.91, 12.75], [0.478, 13.863, 9.419], [13.784, 2.972, 5.541], [8.731, 6.448, 9.69], [11.381, 12.755, 9.947], [4.609, 0.312, 8.8], [6.726, 12.506, 10.48], [3.765, 4.452, 13.959], [1.594, 14.323, 13.289], [4.871, 1.775, 4.644], [12.166, 12.463, 1.119], [7.872, 12.818, 3.748], [6.62, 8.259, 2.282]]}}, "structure_relaxed_by_dft": {"cubic_cell_side_angstrom": 14.407, "positions_angstrom": {"Ge": [[2.63, 2.416, 10.695], [7.031, 3.63, 1.201], [14.189, 3.916, 8.959], [6.93, 1.912, 3.695], [9.673, 10.986, 9.128]], "Sb": [[3.194, 12.754, 7.474], [10.18, 6.545, 0.984], [2.135, 7.775, 6.3], [10.405, 2.275, 0.327], [13.427, 1.89, 12.06], [11.865, 8.205, 3.998]], "Se": [[12.661, 11.97, 13.253], [0.018, 11.567, 9.977], [5.243, 5.192, 1.196], [4.846, 12.585, 5.466], [6.941, 13.985, 12.057], [10.744, 9.022, 8.303], [13.891, 10.453, 6.452], [10.453, 0.453, 12.755], [4.341, 5.337, 11.914], [12.303, 8.642, 10.079], [4.97, 8.238, 13.602], [1.581, 14.21, 5.938], [8.534, 11.74, 7.177], [3.901, 7.356, 4.448], [3.073, 0.151, 11.489], [0.366, 5.885, 10.21], [8.875, 4.158, 10.017], [10.195, 11.27, 1.582], [4.166, 5.03, 4.82], [11.844, 8.552, 1.508], [1.868, 7.537, 0.997], [9.61, 9.239, 4.965], [14.009, 7.621, 8.738], [8.529, 12.948, 1.462], [8.122, 10.556, 10.867], [10.589, 12.706, 6.459], [4.066, 14.266, 3.935], [13.681, 1.417, 1.388], [6.905, 2.825, 7.122], [6.736, 0.608, 8.033], [5.838, 10.407, 3.159], [12.816, 10.71, 4.423], [14.303, 0.172, 3.362], [0.171, 7.337, 4.2], [2.704, 13.834, 0.879], [5.519, 10.633, 7.663], [6.633, 7.05, 9.853], [0.922, 8.924, 2.634], [1.102, 3.597, 12.088], [11.047, 6.556, 12.903], [3.113, 11.509, 1.033], [4.823, 3.379, 10.732], [9.079, 3.25, 7.869], [1.7, 2.567, 8.476], [13.99, 14.1, 7.254], [12.228, 14.34, 4.356], [1.366, 2.461, 1.22], [1.779, 10.333, 5.875], [7.046, 7.382, 13.077], [13.292, 4.814, 6.914], [1.992, 4.163, 4.676], [8.587, 8.964, 14.111], [10.827, 14.219, 8.212], [11.046, 5.65, 4.121], [8.606, 3.955, 13.849], [0.174, 8.601, 12.45], [7.901, 4.076, 3.384], [5.132, 10.134, 12.04], [8.65, 0.996, 11.34], [11.959, 4.913, 2.099], [4.256, 8.737, 8.189], [12.298, 3.692, 13.623], [7.76, 7.878, 4.602], [3.06, 11.083, 12.138], [6.429, 1.344, 1.415], [1.28, 4.446, 2.441], [11.525, 2.159, 4.964], [0.039, 6.898, 14.093], [5.529, 6.802, 7.74], [8.629, 0.558, 4.661], [2.04, 10.406, 10.008], [12.359, 2.718, 9.866], [0.187, 10.628, 13.606], [5.513, 11.572, 1.194], [10.345, 8.84, 12.562], [0.465, 13.865, 9.395], [13.694, 3.006, 5.476], [8.841, 6.468, 9.547], [11.298, 12.609, 9.887], [4.548, 0.369, 8.78], [6.67, 12.376, 10.346], [3.68, 4.487, 14.024], [1.533, 14.14, 13.274], [4.841, 1.866, 4.851], [12.132, 12.509, 1.046], [7.857, 12.958, 3.712], [6.85, 8.281, 2.487]]}}, "run_times": ["melt and quench on a learned NEP in LAMMPS, and an anneal on PET-MAD-S 1.6, 6 runs (97 to 104 atoms): 882 to 1,382 s each on 4 vCPUs (AMD EPYC).", "r²SCAN+rVV10 relaxation in VASP, 6 runs (97 to 104 atoms): 542 to 2,393 s each on 16 vCPUs (AMD EPYC, Intel Xeon).", "r²SCAN response to a field in VASP, 4 runs (97 to 104 atoms): 2,072 to 5,077 s each on 16 vCPUs (AMD EPYC, Intel Xeon).", "r²SCAN+rVV10 force constants in VASP, 4 runs (97 to 104 atoms): 434 to 971 s each on 16 vCPUs (AMD EPYC, Intel Xeon).", "r²SCAN+rVV10 elastic constants in VASP, 6 runs (97 to 104 atoms): 544 to 1,499 s each on 16 vCPUs (AMD EPYC).", "HSE06 levels in VASP, 4 runs (97 to 104 atoms): 163 to 305 s each on 16 vCPUs (AMD EPYC, Intel Xeon).", "r²SCAN optical spectrum in VASP, 4 runs (97 to 104 atoms): 658 to 879 s each on 16 vCPUs (AMD EPYC)."]}